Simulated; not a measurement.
{"formula": "La2Ir2Ga", "space_group": "Immm", "property": "relaxed structure and formation energy", "method": {"name": "r²SCAN", "program": "our DFT code", "known_error": "On alloys and other crystals with few anions or none in our tests, it missed measured formation enthalpies by 0.05 eV per atom and volumes by 1.5% on average. Its competing phases and elements may have used any of our builds. Put on one zero, their energies agreed within 0.13 meV per atom in nine of ten, but about one magnetic run in fifty ended in another state."}, "notes": ["A learned potential took the relaxation's first steps, and DFT finished it. No distortion of lower symmetry was looked for, except any that an order of spins or orbitals brings, so the crystal may be unstable against one.", "The values with spin–orbit coupling rest on a further run, with no atom moved. All the others leave it out. In our tests on six compounds, our DFT code and VASP differed by 0.01 eV per atom on average in the coupling's effect on the formation energy.", "The hull is built from a list of measured and predicted phases of these elements, in the same method. Most of those were relaxed by a learned potential and then loosely by DFT, which in a few left the potential's cell as it was.", "In our tests the cohesive energies of 22 transition metals missed by 0.4 eV per atom on average, and a compound carries its elements' errors in proportion.", "The states at the Fermi level are averaged over about 0.1 eV.", "The formation energy is relative to double hcp La, fcc Ir and α-Ga."], "values": {"formation_energy_eV_per_atom": -0.812, "energy_above_hull_meV_per_atom": 40, "cohesive_energy_eV_per_atom": 5.8, "band_gap_eV": 0.0, "states_at_fermi_level_per_eV_per_atom": 0.65, "unenhanced_sommerfeld_coefficient_mJ_per_K2_per_mol_of_atoms": 1.53, "density_g_per_cm3": 10.94, "volume_Å3_per_atom": 22.23, "magnetic_order": "none", "formation_energy_with_spin_orbit_eV_per_atom": -0.798, "band_gap_with_spin_orbit_eV": 0.0, "states_at_fermi_level_with_spin_orbit_per_eV_per_atom": 0.69, "dimensions_of_bonding": 3, "is_polar": false, "nearest_neighbours_Å": {"Ir–Ga": 2.6, "La–Ir": 3.05}, "neighbours": {"La": "6 Ir (2 at 3.05 and 4 at 3.12 Å), 4 Ga (2 at 3.42 and 2 at 3.43 Å) and 5 La (1 at 3.44 and 4 at 3.77 Å)", "Ir": "2 Ga at 2.60 Å (110° apart), 2 Ir at 2.95 and 2.97 Å and 6 La (2 at 3.05 and 4 at 3.12 Å)", "Ga": "4 Ir at 2.60 Å and 8 La (4 at 3.42 and 4 at 3.43 Å) [icosahedron]"}, "lowest_mixture_of_other_formulas": [{"formula": "LaIrGa", "space_group": "Pnma", "share_of_atoms": 0.6, "formation_energy_eV_per_atom": -0.853, "structure_is_by_analogy": true}, {"formula": "LaIr", "space_group": "P6_3/mmc", "share_of_atoms": 0.4, "formation_energy_eV_per_atom": -0.8, "structure_is_from": "Alexandria"}], "energy_above_that_mixture_meV_per_atom": 19}, "structure": {"cell": {"a": 4.275, "b": 5.921, "c": 8.78}, "sites": [["La", "4i", 0, 0, 0.3039], ["Ir", "4g", 0, 0.2507, 0], ["Ga", "2b", 0, 0.5, 0.5]], "relaxed_in": "r²SCAN", "before_relaxation": {"source": "a calculated one from the Alexandria database", "space_group": "Immm", "cell": {"a": 4.281, "b": 5.941, "c": 8.842}, "sites": [["La", "4i", 0, 0, 0.3003], ["Ir", "4g", 0, 0.2572, 0], ["Ga", "2b", 0, 0.5, 0.5]]}}, "notes_on_the_results": {"notes": ["The crystal lies 40 meV per atom above another structure of this formula, one from Alexandria in space group C2/c. That structure has a formation energy of −0.852 eV per atom and 22.2 Å³ per atom, and is listed with 10 atoms in its primitive cell. On its own mesh of k-points, that structure's gap is zero in r²SCAN.", "No lower state came from starting with parallel or opposed spins."]}, "run_times": {"relaxation_and_ground_state": ["The learned potential PET-MAD, first guess at the structure, which DFT may not use (5 atoms): 10 s on 4 vCPUs (AMD EPYC).", "Our DFT code, r²SCAN single point, 11 runs: from 10 s (5 atoms, 256 k-points, light settings) to 41 s (10 atoms, 128 k-points, spin-polarised, light settings) on 4 vCPUs, summing to 4.0 min.", "Our DFT code, r²SCAN relaxation (5 atoms, 432 k-points, 6 steps): 24 s on 4 vCPUs (Intel Xeon).", "Our DFT code, r²SCAN single point with band energies (5 atoms, 576 k-points, bands at 322 k-points): 6 s on 16 vCPUs (AMD EPYC).", "Our DFT code, r²SCAN single point with density of states (5 atoms, 256 k-points, 2,048-point k-mesh for the density of states): 34 s on 4 vCPUs (Intel Xeon).", "Our DFT code, r²SCAN+SOC single point with density of states (5 atoms, 256 k-points, 2,048-point k-mesh for the density of states): 26 s on 16 vCPUs (Intel Xeon).", "Together these used 29 vCPU-minutes."]}}